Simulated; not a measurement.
{"formula": "Rb2Th(AsO4)2", "space_group": "P2_1/c", "property": "refractive index and optical absorption", "method": {"name": "r²SCAN by independent particles, moved to HSE06's gap, without excitons, local fields, phonons or spin–orbit coupling", "program": "dft", "known_error": "In our tests on 54 crystals with direct gaps over 1.2 eV, it missed the refractive index measured below the gap by 3% on average, while Abbe numbers were about a quarter too high, and absorption near the edge was often only half the measured."}, "notes": ["The onsets share the error of HSE06's gap. In our tests on 19 crystals other than halides to which it gave over 6 eV, HSE06 missed the measured gap, mostly an edge of absorption, by 0.65 eV on average, and was usually too narrow.", "The remaining notes are on the crystal's structure and ground state.", "The gap in r²SCAN is typically 20 to 30% too narrow, by our tests."], "caution": "Some of these results are doubtful; see the notes after them.", "values": {"refractive_index_at_long_wavelengths": 1.74, "electronic_permittivity": 3.02, "refractive_index_at_589_nm": 1.76, "refractive_index_at_589_nm_by_polarisation": {"along a": 1.74, "along b": 1.76, "perpendicular to the ab plane": 1.77}, "birefringence_at_long_wavelengths": 0.029, "birefringence_at_589_nm": 0.03, "abbe_number": 54, "onset_of_direct_absorption_at_1_per_μm_eV": 6.38, "onset_above_band_gap_eV": 0.22, "onset_of_direct_absorption_at_10_per_μm_eV": 6.94, "direct_absorption_at_589_nm_per_μm": 0, "efficiency_of_an_ideal_solar_cell_0.5_μm_thick_by_direct_absorption_percent": 0.0}, "structure": {"cell": {"a": 8.052, "b": 11.46, "c": 10.131, "beta": 116.78}, "sites": [["Rb", "4e", 0.1486, 0.1259, 0.0486], ["Rb", "4e", 0.3347, 0.1144, 0.4568], ["Th", "4e", 0.2562, 0.6388, 0.2781], ["As", "4e", 0.0651, 0.6383, 0.8519], ["As", "4e", 0.4626, 0.6325, 0.6336], ["O", "4e", 0.0357, 0.0153, 0.7404], ["O", "4e", 0.0346, 0.2408, 0.2497], ["O", "4e", 0.0654, 0.6423, 0.019], ["O", "4e", 0.2367, 0.6066, 0.5153], ["O", "4e", 0.2829, 0.652, 0.8684], ["O", "4e", 0.4319, 0.02, 0.7494], ["O", "4e", 0.4515, 0.1453, 0.9907], ["O", "4e", 0.488, 0.7422, 0.2287]], "relaxed_in": "r²SCAN", "starting_structure": "a measured one from the Crystallography Open Database"}, "ground_state": {"method": "r²SCAN", "program": "dft", "energy_above_hull_meV_per_atom": 0, "magnetic_order": "none"}, "notes_on_the_results": {"notes": ["Every transition is moved up by 1.17 eV, which makes the least direct gap 6.19 eV, as in HSE06. The band gap in HSE06 is 6.16 eV, and without phonons nothing is absorbed between the two.", "The transition across r²SCAN's least direct gap, at Γ, is weak: its Kane energy 2|p|²/m is 0.03 eV, as a mean over polarisations. That is summed over the 2 transitions within about 0.03 eV of the lowest. The first transition at that point whose mean Kane energy is 1 eV or more lies 0.62 eV higher.", "Some polarisation reaches 1 per μm at 6.29 eV, and at 6.54 eV all of them do, a spread of 0.26 eV. The first polarisation lies nearly perpendicular to the bc plane and the last nearly perpendicular to the ab plane, 77° apart.", "Up to 13 eV, the mean ε₂, smoothed by 0.1 eV, has peaks of 3.1 at 9.1 eV and 3.4 at 10.9 eV.", "Spin–orbit coupling, which is left out, narrows the least direct gap by 0.06 eV, and may move the onsets by as much."]}, "run_times": {"this_property": ["HSE06 single point with band energies (52 atoms, 6 k-points, bands at 7 k-points): 79 s on 32 vCPUs (AMD EPYC).", "r²SCAN single point with independent-particle optics (52 atoms, 20 k-points, 10-point k-mesh for the optics, 434 bands, k·p interpolation between the k-points): 98 s on 16 vCPUs (AMD EPYC).", "r²SCAN single point with independent-particle optics (52 atoms, 20 k-points, 1 k-point for the optics, 152 empty bands): 44 s on 16 vCPUs (AMD EPYC).", "Together these used 80 vCPU-minutes."]}}